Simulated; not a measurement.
{"formula": "Gd5Sb3", "space_group": "P6_3/mcm", "property": "relaxed structure and formation energy", "method": {"name": "r²SCAN+rVV10", "program": "dft", "known_error": "On compounds with a large volume per atom in our tests, it missed measured formation enthalpies by 0.06 eV per atom and volumes by 1.7% on average. Its competing phases and elements may have used any of our builds. Put on one zero, their energies agreed within 0.13 meV per atom in nine of ten, but about one magnetic run in fifty ended in another state."}, "notes": ["A learned potential took the relaxation's first steps, and DFT finished it. No distortion of lower symmetry was looked for, except any that an order of spins or orbitals brings, so the crystal may be unstable against one.", "The values with spin–orbit coupling rest on a further run, with no atom moved and the spins started along c. All the others leave it out.", "The hull is built from a list of measured and predicted phases of these elements, in the same method. Most of those were relaxed by a learned potential and then loosely by DFT, which in a few left the potential's cell as it was.", "The states at the Fermi level are averaged over about 0.1 eV.", "A label such as Gd1 counts that element's sites, in the structure's order."], "caution": "Some of these results are doubtful; see the notes after them.", "structure": {"cell": {"a": 9.074, "c": 6.347}, "sites": [["Gd", "4d", "1/3", "2/3", 0], ["Gd", "6g", 0.2513, 0, 0.25], ["Sb", "6g", 0.6132, 0, 0.25]], "relaxed_in": "r²SCAN+rVV10", "before_relaxation": {"source": "a calculated one from the Open Quantum Materials Database", "space_group": "P6_3/mcm", "cell": {"a": 9.077, "c": 6.348}, "sites": [["Gd", "4d", "1/3", "2/3", 0], ["Gd", "6g", 0.2474, 0, 0.25], ["Sb", "6g", 0.6115, 0, 0.25]]}}, "values": {"formation_energy_eV_per_atom": -1.117, "energy_above_hull_meV_per_atom": 4, "cohesive_energy_eV_per_atom": 4.85, "band_gap_eV": 0.0, "states_at_fermi_level_per_eV_per_atom": 0.46, "unenhanced_sommerfeld_coefficient_mJ_per_K2_per_mol_of_atoms": 1.09, "density_g_per_cm3": 8.45, "volume_Å3_per_atom": 28.28, "magnetic_order": "ferromagnetic", "kind_of_order_is_decided_in_this_method": true, "net_moment_μB_per_formula_unit": 38.53, "formation_energy_with_spin_orbit_eV_per_atom": -1.12, "band_gap_with_spin_orbit_eV": 0.0, "states_at_fermi_level_with_spin_orbit_per_eV_per_atom": 0.46, "dimensions_of_bonding": 3, "is_polar": false, "nearest_neighbours_Å": {"Gd–Sb": 3.08, "Gd–Gd": 3.17}, "neighbours": {"Gd1": "8 Gd (2 at 3.17 and 6 at 3.80 Å) and 6 Sb at 3.23 Å", "Gd2": "5 Sb (2 at 3.08, 1 at 3.28 and 2 at 3.40 Å) and 10 Gd (4 at 3.80, 4 at 3.91 and 2 at 3.95 Å)", "Sb": "9 Gd at 3.08 to 3.40 Å"}, "shortest_distances_of_other_pairs_Å": {"Sb–Sb": 3.78}, "lowest_mixture_of_other_formulas": [{"formula": "Gd2Sb", "space_group": "I4/mmm", "share_of_atoms": 0.562, "formation_energy_eV_per_atom": -1.021, "structure_is_by_analogy": true}, {"formula": "Gd4Sb3", "space_group": "I-43d", "share_of_atoms": 0.438, "formation_energy_eV_per_atom": -1.25, "structure_is_from": "the Materials Project"}], "energy_above_that_mixture_meV_per_atom": 4}, "measured": ["Measured: formation enthalpy -880 kJ/mol (powder, 300 K, calorimetry)."], "notes_on_the_results": {"notes": ["The formation energy is relative to ferromagnetic hcp Gd and rhombohedral Sb.", "Another structure of this formula, one built by analogy with a form of Y₅Sb₃, in space group Pnma, lies 10 meV per atom above the crystal.", "The relaxed crystal is itself among the listed phases, one built by analogy with a form of Sm₅Sb₃.", "r²SCAN+rVV10 can choose the wrong magnetic order in a metal."]}, "run_times": {"relaxation_and_ground_state": ["r²SCAN+rVV10 single point, 2 runs (16 atoms, spin-polarised): 32 s (36 k-points) and 3.7 min (288 k-points) on 4 vCPUs (Intel Xeon).", "r²SCAN+rVV10 relaxation (16 atoms, 96 k-points, spin-polarised, 5 steps): 4 s on one H100 GPU.", "r²SCAN+rVV10 single point, 13 runs (spin-polarised): from 15 s (16 atoms, 150 k-points, light settings) to 84 s (32 atoms, 108 k-points, light settings) on 16 vCPUs (AMD EPYC), summing to 8.7 min.", "r²SCAN+rVV10 relaxation (16 atoms, 96 k-points, spin-polarised, 5 steps): 43 s on 16 vCPUs (AMD EPYC).", "r²SCAN+rVV10 single point with band energies (16 atoms, 288 k-points, bands at 78 k-points, spin-polarised): 5 s on one H100 GPU.", "r²SCAN+rVV10 single point with density of states (16 atoms, 80 k-points, 640-point k-mesh for the density of states, spin-polarised): 29 s on 16 vCPUs (AMD EPYC).", "r²SCAN+rVV10+SOC single point with density of states (16 atoms, 80 k-points, 640-point k-mesh for the density of states): 21 min on 16 vCPUs (Intel Xeon).", "Together these used 8.4 vCPU-hours and 9 s of an H100."]}}